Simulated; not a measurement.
{"formula": "CdZnS2", "space_group": "Pmc2_1", "property": "point defect", "of": {"defect": "interstitial Cd"}, "method": {"name": "r²SCAN supercell at one k-point, searched from several starting structures in PBEsol, corrected for its size, and set against HSE06's band edges", "program": "VASP 6.6.1, with our DFT code for the band edges and the permittivity, and pydefect 0.10.1 for the correction", "known_error": "This sort of defect wasn't checked systematically, but donors' levels deeper than 0.1 eV were 0.4 eV from measured ones on average, and anion vacancies' 0.6 eV; formation energies were 0.5 eV off for Schottky and Frenkel pairs, nearly all in halides, and a like calculation of neutral oxygen vacancies was 0.8 eV off."}, "notes": ["Charges from +2 to 0 were calculated, in a supercell of 48 atoms whose images lie 9.5 Å apart. There, at one mean-value k-point, away from Γ, VASP relaxed seven defect structures with PBEsol, and then, with r²SCAN, the best at each charge that the defect held. A relaxation stops, often at its first step in the second functional, once it is predicted to gain under 4 meV more in the first or 8 meV in the second, and that gain is counted. One that runs out of steps may have up to 50 meV left. The size correction (after Kumagai and Oba) uses a static permittivity of 8.6 to 9.1 by axis.", "The remaining notes are on the crystal's structure and ground state.", "The gap in r²SCAN is typically 20 to 30% too narrow, by our tests."], "caution": "Some of these results are doubtful; see the notes after them.", "values": {"host_band_gap_eV": 2.62, "stable_charges": [2, 1, 0], "further_charges_may_be_stable": true, "transition_levels": [{"charges": "+2/+1", "above_valence_band_eV": 1.9, "below_conduction_band_eV": 0.71}, {"charges": "+1/0", "above_valence_band_eV": 2.06, "below_conduction_band_eV": 0.56}], "formation_energy_with_fermi_level_at_valence_band_top_eV": {"+2": -1.04, "+1": 0.87, "0": 2.93}, "formation_energy_with_fermi_level_in_mid_gap_eV": 1.58, "growth_for_these_energies": {"favours_the_defect": "most", "chemical_potentials_from_elements_at_0_K_eV": {"Cd": 0.0}, "in_equilibrium_with": ["the phases into which the crystal would decompose, in its place", "elemental Cd"]}, "opposite_growth": {"chemical_potentials_from_elements_at_0_K_eV": {"Cd": -1.62}, "in_equilibrium_with": ["the phases into which the crystal would decompose, in its place", "elemental S", "solid CdS from the Materials Project"], "adds_to_formation_energy_eV": 1.62}, "unpaired_electrons": {"+2": 0, "+1": 1, "0": 0}, "capture_of_a_carrier": {"charge_before": 1, "captures": "hole", "zero_phonon_line_eV": 1.9, "relaxation_energy_eV": 0.65, "mean_phonon_energy_meV": null, "huang_rhys_factor": null, "classical_barrier_to_nonradiative_capture_eV": null, "emission_peak_if_radiative_eV": 1.25, "emission_width_at_300_K_eV": 0.45}}, "structure": {"cell": {"a": 3.951, "b": 6.937, "c": 6.516}, "sites": [["Cd", "2a", 0, 0.1718, 0], ["Zn", "2b", 0.5, 0.338, 0.4961], ["S", "2a", 0, 0.1803, 0.3903], ["S", "2b", 0.5, 0.3533, 0.8548]], "relaxed_in": "r²SCAN", "starting_structure": "a calculated one from the Alexandria database"}, "ground_state": {"method": "r²SCAN", "program": "our DFT code", "energy_above_hull_meV_per_atom": 13, "magnetic_order": "none"}, "notes_on_the_results": {"notes": ["Aligned by the mean electrostatic potential, HSE06's valence-band top lies 0.42 eV below r²SCAN's, and its conduction-band bottom 0.20 eV above r²SCAN's, whose gap is 2.00 eV with the supercell's settings. Unless it is said below, a deep level stays put while those edges move, so its depth changes by that edge's shift.", "At a charge of +2, it has 6 S at 2.60 to 2.88 Å, 2 Zn at 2.76 Å and 1 Cd at 2.82 Å. At a charge of +1, with one unpaired electron and 36% of the atoms' spin on one Cd, it has 5 S at 2.68 to 3.12 Å, 2 Zn at 2.79 to 3.11 Å and 4 Cd at 2.84 to 3.15 Å. At a charge of 0, it has 2 Zn at 2.76 to 3.03 Å, 5 S at 2.76 to 3.22 Å and 4 Cd at 2.79 to 3.05 Å.", "These energies put the crystal 13 meV per atom above its competing phases of other formulas, which is within the functional's error, so it is taken as level with them, which narrows the chemical potentials' range or fixes them.", "At a charge of +1 the defect can capture a hole from the valence-band top, which frees 1.90 eV. The atoms then rearrange, by 42.4 amu^½ Å in mass-weighted distance, and give 0.65 eV to phonons, so the emission peaks at 1.25 eV. Of that relaxation, 0.12 eV is the correction for the cell's size, mostly for the ions' polarisation beyond it. The motion and its forces are only those within the cell. An atom moves by 1.5 Å or more, so that distance is too long if a like site lies nearer. By the forces that set off that motion, the phonons' mean energy is 24 meV, and so the Huang–Rhys factor is 27. That makes the band 0.29 eV wide at half its height in the cold, and 0.45 eV at 300 K. The two states' parabolas cross 0.60 eV up, which is the classical barrier to capture without light. Any error in HSE06's gap passes into these energies. One pair of parabolas doesn't describe so long a move, so the phonons' energy, the Huang–Rhys factor and the barrier can't be trusted. In our tests in GaN, this method's emission peaks were 0.15 to 0.9 eV too low.", "No run was made at a negative charge, since the search stops where PBEsol shows no level of the defect's own for more electrons, so such a state isn't ruled out.", "With the Fermi level less than 0.52 eV above the valence-band top its energy is below zero, so it would form until it had pushed the Fermi level back.", "The charge +1 is stable by only 0.08 eV, which is within this method's error, so it may not be stable at all. Each charge's spin was chosen at a k-point that splits degenerate levels, and in PBEsol unless another came close there, so a higher one may be the true one. Only its likeliest places were calculated, so a lower one may have been missed. Only the nearest neighbours are listed, so longer bonds may be left out. HSE06 often makes so wide a gap too narrow, by a few tenths of an eV or, in the widest, by over 2 eV, so levels may lie further from one edge or both than is given, and one just inside the true gap may be missed. The edges' error also passes into the formation energies of charged states, and of those with a shallow or localised carrier.", "Another form of this crystal is 5 meV per atom lower, so this one may be unstable to a distortion that this supercell can't hold."]}, "run_times": {"this_property": ["Our DFT code, r²SCAN single point (8 atoms, 54 k-points): 10 s on 4 vCPUs (AMD EPYC).", "Our DFT code, HSE06 single point (8 atoms, 54 k-points): 39 s on 16 vCPUs (AMD EPYC).", "Our DFT code, r²SCAN single point with band energies (8 atoms, 108 k-points, bands at 4 k-points): 12 s on 4 vCPUs (AMD EPYC).", "Our DFT code, r²SCAN DFPT Γ-point phonons, permittivity and Born charges with their ground state (8 atoms, 90 k-points, further k-points of its own for the field's response): 36 s on 16 vCPUs (AMD EPYC).", "pydefect, finite-size charge corrections, 12 runs: 2 to 3 s each on 4 vCPUs (Intel Xeon), summing to 27 s.", "Its runs, timed or not, include those on the perfect crystal, and any on an element, but not those behind its hull of competing phases."]}}